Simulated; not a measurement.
{"title": "H₂O breaking the Si–Si back bond of (*Si)₂Si(OH)₂, on Si₀.₅Ge₀.₅(100)-(2×1), with one H on each dimer atom (after 1 H₂O), at site 6", "sort": "cleavage of a back bond", "process": "chemical etching, by neutral molecules or atoms in a vacuum, with no ions, light or solvent", "equation": "(*Si)₂Si(OH)₂ + H₂O(g) → (*Si)Si(OH)₃ + *SiH", "notation": "A star marks an atom that is bound to the rest of the solid, a dot a dangling bond, and (g) one molecule or atom in the gas.", "surface": "Si₀.₅Ge₀.₅(100)-(2×1), with one H on each dimer atom. On the reacting Si atom, OH took the place of H. The surface had already been through (*GeH)(*Si)₂Si(OH) + H₂O(g) → (*Si)₂Si(OH)₂ + *GeH₂. Each earlier step gave the lowest such product that a search found, whatever its barrier.", "molecules": ["H₂O, water"], "series": [{"series": "A molecule breaks one of a surface atom's bonds (the etchant: H₂O; the surface: Si₀.₅Ge₀.₅(100)-(2×1), with one H on each dimer atom; the site: 6; the bond: to *Si (a back bond); the atom's end groups: (OH)₂; the atom's bonds to the solid: 2; the earlier steps: 1 × H₂O)", "what_changes": "the proton's relay", "here": "none"}, {"series": "A molecule breaks one of a surface atom's bonds (the etchant: H₂O; the proton's relay: none; the atom's end groups: (OH)₂; the atom's bonds to the solid: 2; the earlier steps: 1 × H₂O; the kind of bond: one to the solid)", "what_changes": "the surface and its site, and where an atom has unlike bonds the one that breaks", "here": "Si₀.₅Ge₀.₅(100)-(2×1), with one H on each dimer atom; site 6; (*Si)₂Si(OH)₂; bond to *Si (a back bond)"}, {"series": "A molecule breaks one of a surface atom's bonds (the etchant: H₂O; the proton's relay: none; the surface: Si₀.₅Ge₀.₅(100)-(2×1), with one H on each dimer atom; the site: 6; the atom's end groups at first: (OH); the kind of bond: one to the solid; the earlier steps' gas: H₂O)", "what_changes": "the number of earlier steps on that atom, and where an atom has unlike bonds the one that breaks", "here": "1, (*Si)₂Si(OH)₂, bond to *Si (a back bond)"}], "method": {"slab": "The slab was cut from the bulk crystal, with 7 atomic layers and an H-capped back. The lowest 2 layers and their H are held. For this record DFT relaxed all but the 32 held atoms of the slab's 84 (Ge₂₈Si₂₈H₂₆O₂), in a periodic cell of 11.07 by 11.07 Å at 90° (1.22 nm²) that is 25 Å high. The cell's sides and the held atoms' places were set beforehand, with our DFT code, another plane-wave PAW code.", "dft": "Plane-wave PAW DFT in VASP 6.6.1, with a cutoff of 500 eV, a 2×2 mesh of k-points shifted from Γ by 0.5 and 0.5 of a step, Gaussian smearing of 0.01 eV and a dipole correction. Each gas is one molecule in a box, at the same cutoff. The PAW datasets are VASP's Ge_GW, H_GW, O_GW_new and Si, whose projectors are applied in real space on slabs. Structures were converged on r²SCAN+rVV10's own forces, to 0.03 eV/Å unless a doubt says otherwise, by our optimiser, in which a learned potential only chooses the next point. Each energy is then a single point from a fresh start, with its total moment held at a whole number. Where a closed shell on a slab had orbitals that polarise easily, or a narrow gap, a start with opposed moments was tried too, and a triplet if that won, if the gap was narrow or, in r²SCAN+rVV10, if one atom had filled and empty levels close together. A molecule with a small gap was tried at other total moments. Other methods began from r²SCAN+rVV10's moments, and on a slab kept an open shell's total. The lowest state is given, and that search can miss a lower one. The values in HSE06-D3(BJ), rev-vdW-DF2 and RPBE are such single points on r²SCAN+rVV10's structures, and not those methods' own minima or saddles. RPBE has no dispersion term, so can put a state that dispersion binds, as it does a large adsorbed molecule, far too high. Short launches in RPBE start each run, seed its spins, and print the charges of r²SCAN+rVV10's orbitals, which they then hold still. Their energies and forces, of which VASP can warn, aren't used. HSE06's exact exchange is on VASP's coarser grid (PRECFOCK = Fast), which by an estimate puts about 1% of such cases off by 0.02 to 0.05 eV, or over 10% of a small value.", "search": "Paths were searched with the potential PET-MAD (PET-MAD-S 1.6, learned from r²SCAN without spin), with D3(BJ) added. From 2 choices of reacting atoms it relaxed 103 poses with the bonds half made, tried to climb from 9 of them to saddles, and drove the bonds from 10 other starts, and found 15 paths, repeats included. 6 of the lowest paths were then tried in DFT. The record gives one that runs downhill from the gas if there is one, and otherwise the lowest, preferring those without side reactions. Each saddle has a negative curvature in DFT, and was followed down on both sides. A lower path, or another reaction altogether, may exist. Any barrier between the gas and the path's start wasn't searched for in DFT. Beside those counts, a second search from 27 new starts, with another learned potential, offered DFT two further paths. The path that is given came from it. The lowest product was also sought by a second search, from new starts.", "clusters": "A value “on a cluster” is the slab's in HSE06-D3(BJ), plus the named method's less HSE06-D3(BJ)'s on H16GeO3Si5, which is cut from each structure around the reacting atoms, with H on its 11 cut bonds. A gas is its own cluster. Those runs are PySCF's, all-electron and scalar-relativistic (X2C), with density fitting and no counterpoise correction. The functionals are in x2c-TZVPPall with added diffuse functions, and the VV10 and rVV10 terms are evaluated on densities that were converged without them. CCSD(T) is on restricted Hartree–Fock orbitals in x2c-TZVPPall, with a frozen core, and without the empty natural orbitals that MP2 and HSE06 hardly fill. MP2 adds those orbitals and the step to x2c-QZVPPall with diffuse functions, without extrapolating. Whatever the cluster leaves out, such as most of a molecule's binding by dispersion, stays the hybrid's. As a test of the cut, the change from r²SCAN+rVV10 to HSE06-D3(BJ) in the barrier differs by 0.06 eV between cluster and slab, or 4% of that value. In six steps of deposition, ωB97M-V's values on a cluster lay a mean 0.07 eV (6%) from its values on the whole slab in our DFT code, mostly binding more, and 0.19 eV (25%) for one adsorption.", "zero_point_terms": "They are harmonic, from the vibrations of 14 atoms at and around the reacting bonds, with all the others held. DFT's are from central differences of 0.03 Å, which soften the turning of an X–H, so that a free H₂'s or HF's reads up to about 200i cm⁻¹. "}, "known_errors": ["Where 17 saddles from the same search were set against experiments, mostly for small molecules on silicon and metals, r²SCAN+rVV10's energy from the gas was off by 0.38 eV on average (70% of their mean size), and too low in 16. Against seven measured activation energies of eliminations from silanes, halodisilanes and germanes in the gas, r²SCAN+rVV10 with zero-point terms was off by 0.18 eV on average (8%), and missed our mark on the changes between like reactions (0.28 eV off, or about 100% of their mean size). On those molecules ωB97M-V (7%) and CCSD(T) (5%) met our marks. The highest step of one atom's removal didn't predict the measured activation energies of eight whole etches of Si and SiO₂, and missed our mark. Three of those, all by halogens or their atoms, had a stage for which no path to a stable product was found, and the other five were off by 0.8 eV on average (about 80%). These checks, and any counts of repeated searches, are from calculations in our DFT code, another code. The quickest 26 of 28 steps that were searched afresh in both codes had the same sort of outcome, though in one a search found only a part of the path. Their r²SCAN+rVV10 barriers and other energies differed by a mean 0.018 eV (under 2%), and by at most 0.05 eV but for two reaction energies (0.13 and 0.28 eV), whose searches probably found different products. The other 2 weren't compared.", "In a random 44 steps with a whole barrier, a harder search from another seed moved that by a mean 0.04 eV (3%), and lowered no highest saddle by over 0.05 eV, but in two it found only a barrier 0.3 or 0.5 eV (5 or 48%) higher. Of eight with a partial or stray path, it lowered one by 1.05 eV (75% of those barriers' mean). Of 11 with no barrier, it gave a saddle in one. ", "Energies are electronic ones, extrapolated to no smearing, with no zero-point, thermal or entropy terms and no spin–orbit coupling. They hold for this slab and coverage, and the slab's size wasn't varied for this case.", "A surface that earlier steps prepared may not be in its lowest form. "], "doubts": ["The alloy is one random arrangement, with each layer half Ge and every dimer Si–Ge, whereas Ge gathers at a real face."], "reacting_bonds": {"mechanism_searched": "The reacting Si atom gains OH, and the Si atom from which it parts gains H.", "site_and_mechanism": "directly", "bonds_to_form": ["Si55–O85", "Si48–H86"], "bonds_to_break": ["O85–H86", "Si55–Si48"]}, "outcome": "One saddle was found on the path.", "values": [{"quantity": "barrier", "definition": "The energy of the saddle less that of the adsorbed complex. The path itself starts 0.24 eV above the latter, and no barrier between those two was calculated.", "eV": {"r²SCAN+rVV10": 1.3, "CCSD(T) on a cluster": 1.42, "HSE06-D3(BJ)": 1.31, "rev-vdW-DF2": 1.28, "RPBE": 1.42, "ωB97M-V on a cluster": 1.32}, "agreement": "The slab's 3 methods with dispersion span 0.03 eV, or 2% of r²SCAN+rVV10's value.", "zero_point_term_to_add_eV": {"r²SCAN+rVV10": -0.01}}, {"quantity": "saddle's energy from the gas", "definition": "The energy of the saddle less that of the reactants apart. It's negative where the saddle lies below the gas's level.", "eV": {"r²SCAN+rVV10": 0.78, "CCSD(T) on a cluster": 0.94, "HSE06-D3(BJ)": 0.81, "rev-vdW-DF2": 0.79, "RPBE": 1.27, "ωB97M-V on a cluster": 0.82}, "agreement": "The slab's 3 methods with dispersion agree on the sign, and span 0.03 eV, or 4% of r²SCAN+rVV10's value. RPBE, without dispersion, has the same sign as r²SCAN+rVV10.", "zero_point_term_to_add_eV": {"r²SCAN+rVV10": 0.09}}, {"quantity": "reverse barrier", "definition": "The energy of the saddle less that of the path's end.", "eV": {"r²SCAN+rVV10": 1.72, "CCSD(T) on a cluster": 1.87, "HSE06-D3(BJ)": 1.58, "rev-vdW-DF2": 1.59, "RPBE": 1.64, "ωB97M-V on a cluster": 1.81}, "agreement": "The slab's 3 methods with dispersion span 0.14 eV, or 8% of r²SCAN+rVV10's value.", "zero_point_term_to_add_eV": {"r²SCAN+rVV10": 0.06}}, {"quantity": "adsorption energy", "definition": "The energy of the adsorbed complex less that of the reactants apart. It's negative where the gas binds, before it reacts. Only places near the reacting sites were searched.", "eV": {"r²SCAN+rVV10": -0.53, "CCSD(T) on a cluster": -0.48, "HSE06-D3(BJ)": -0.5, "rev-vdW-DF2": -0.49, "RPBE": -0.16, "ωB97M-V on a cluster": -0.49}, "agreement": "The slab's 3 methods with dispersion agree on the sign, and span 0.04 eV, or 8% of r²SCAN+rVV10's value. RPBE, without dispersion, has the same sign as r²SCAN+rVV10.", "zero_point_term_to_add_eV": {"r²SCAN+rVV10": 0.1}}, {"quantity": "reaction energy", "definition": "The energy of the path's end less that of the reactants apart. It's negative where the step releases energy. The product is the minimum in which this path ends, and may not be the lowest.", "eV": {"r²SCAN+rVV10": -0.94, "CCSD(T) on a cluster": -0.92, "HSE06-D3(BJ)": -0.77, "rev-vdW-DF2": -0.8, "RPBE": -0.38, "ωB97M-V on a cluster": -0.99}, "agreement": "The slab's 3 methods with dispersion agree on the sign, and span 0.17 eV, or 18% of r²SCAN+rVV10's value. RPBE, without dispersion, has the same sign as r²SCAN+rVV10.", "zero_point_term_to_add_eV": {"r²SCAN+rVV10": 0.02}}], "rate_constants": {"about": "log₁₀ of rates in s⁻¹ over one saddle at one site, by harmonic transition-state theory. Each takes its method's energies, and r²SCAN+rVV10's quantum vibrations of the atoms that the zero-point terms cover, with those under 50 cm⁻¹ raised to that. The spread is that of the methods with dispersion. It isn't the whole error, since tunnelling, other paths, anharmonic motion and the other atoms' entropy are left out. None is given where a barrier is too low for the theory, or from a molecule that the method binds by under 3kT. They haven't been checked against measurements, and aren't rates of growth or etching.", "tables": [{"of": "From the gas over the saddle. It's for a free site and an ideal gas at 1 Torr, and holds while adsorbed molecules mostly desorb again. None is given where they would mostly fill the site.", "rates": [{"celsius": 25, "log10_per_second": {"r²SCAN+rVV10": -12.4, "CCSD(T) on a cluster": -15.3, "HSE06-D3(BJ)": -13.0, "rev-vdW-DF2": -12.7, "RPBE": -20.7, "ωB97M-V on a cluster": -13.2}, "spread_in_decades": 2.9}, {"celsius": 250, "log10_per_second": {"r²SCAN+rVV10": -6.5, "CCSD(T) on a cluster": -8.1, "HSE06-D3(BJ)": -6.8, "rev-vdW-DF2": -6.6, "RPBE": -11.2, "ωB97M-V on a cluster": -6.9}, "spread_in_decades": 1.6}, {"celsius": 600, "log10_per_second": {"r²SCAN+rVV10": -3.2, "CCSD(T) on a cluster": -4.2, "HSE06-D3(BJ)": -3.4, "rev-vdW-DF2": -3.3, "RPBE": -6.0, "ωB97M-V on a cluster": -3.5}, "spread_in_decades": 1.0}]}, {"of": "From the adsorbed complex over the saddle. The molecule can desorb instead, so this doesn't rank gases by how readily they react.", "rates": [{"celsius": 25, "log10_per_second": {"r²SCAN+rVV10": -10.0, "CCSD(T) on a cluster": -12.1, "HSE06-D3(BJ)": -10.2, "rev-vdW-DF2": -9.7, "RPBE": null, "ωB97M-V on a cluster": -10.2}, "spread_in_decades": 2.4}, {"celsius": 250, "log10_per_second": {"r²SCAN+rVV10": -0.8, "CCSD(T) on a cluster": -1.9, "HSE06-D3(BJ)": -0.9, "rev-vdW-DF2": -0.6, "RPBE": null, "ωB97M-V on a cluster": -0.9}, "spread_in_decades": 1.3}, {"celsius": 600, "log10_per_second": {"r²SCAN+rVV10": 4.1, "CCSD(T) on a cluster": 3.4, "HSE06-D3(BJ)": 4.1, "rev-vdW-DF2": 4.2, "RPBE": null, "ωB97M-V on a cluster": 4.0}, "spread_in_decades": 0.8}]}, {"of": "Backwards from the path's end over the saddle.", "rates": [{"celsius": 25, "log10_per_second": {"r²SCAN+rVV10": -17.8, "CCSD(T) on a cluster": -20.3, "HSE06-D3(BJ)": -15.5, "rev-vdW-DF2": -15.6, "RPBE": -16.5, "ωB97M-V on a cluster": -19.4}, "spread_in_decades": 4.8}, {"celsius": 250, "log10_per_second": {"r²SCAN+rVV10": -4.9, "CCSD(T) on a cluster": -6.3, "HSE06-D3(BJ)": -3.5, "rev-vdW-DF2": -3.6, "RPBE": -4.1, "ωB97M-V on a cluster": -5.8}, "spread_in_decades": 2.8}, {"celsius": 600, "log10_per_second": {"r²SCAN+rVV10": 2.0, "CCSD(T) on a cluster": 1.2, "HSE06-D3(BJ)": 2.8, "rev-vdW-DF2": 2.8, "RPBE": 2.4, "ωB97M-V on a cluster": 1.5}, "spread_in_decades": 1.6}]}]}, "notes": ["A separate search over sites and conformers found no product of this equation alone that lies more than 0.05 eV below this path's."], "states": {"about": "All of these are r²SCAN+rVV10's, unless a key names another method. An atom's number is its place in the cell, and a bonded neighbour is any atom within about 1.3 times the sum of the covalent radii, which at a saddle can be a mere contact. Energies count from the surface before the step, with any arriving gas far away. An imaginary wavenumber is from DFT's curvature along a direction that the optimiser's model gave, so its size is roughly a lower limit. Stiff vibrations are the harmonic ones above 1300 cm⁻¹, of the atoms around the reacting bonds alone. A slab's gap and edges are those of the whole thin slab at its k-points, surface states and underside included, so they aren't the material's own. Those points omit Γ, so they can overstate even the slab's gap, and serve only to compare states. Where a molecule has no bound empty level, its LUMO is a state of its box. The dipole is the whole cell's, and is positive where its positive end is on top. Bader's charges are left out where their basins were doubtful, and on a slab with covalent bonds between like atoms, where their signs can mislead. Hirshfeld's are on another scale, and are usually several times smaller. ", "in_order": [{"state": "the surface before the step", "is": "a minimum", "lengths_Å": {"Si55–Si48": 2.36}, "stiff_vibrations_per_cm": [2089, 3658, 3806], "bonded_neighbours_Å": {"Si48": "Si35 2.36, Si55 2.36, Si40 2.39, Ge56 2.41", "Si55": "O82 1.64, O80 1.65, Si47 2.36, Si48 2.36"}, "hirshfeld_charges_e": {"Si48": -0.01, "Si55": 0.29}, "gap_eV": {"r²SCAN+rVV10": 1.71, "HSE06-D3(BJ)": 2.11}, "band_edges_from_the_vacuum_eV": {"r²SCAN+rVV10": {"highest_filled": -4.97, "lowest_empty": -3.26}, "HSE06-D3(BJ)": {"highest_filled": -5.19, "lowest_empty": -3.08}}, "dipole_e_Å": 0.05}, {"state": "the arriving gas", "is": "a molecule of H₂O", "lengths_Å": {"O85–H86": 0.96}, "stiff_vibrations_per_cm": [1629, 3778, 3882], "bonded_neighbours_Å": {"O85": "H86 0.96, H87 0.96", "H86": "O85 0.96"}, "hirshfeld_charges_e": {"O85": -0.31, "H86": 0.15}, "homo_lumo_gap_eV": {"r²SCAN+rVV10": 7.19, "HSE06-D3(BJ)": 7.95}}, {"state": "the adsorbed complex", "is": "a minimum off the path, the lowest that was found with the gas whole, which may lie at another site", "energy_eV": -0.53, "lengths_Å": {"O85–H86": 0.97, "O85–H81": 1.75, "H87–H75": 1.94}, "stiff_vibrations_per_cm": [1629, 2071, 3360, 3680, 3757, 3792], "bonded_neighbours_Å": {"H75": "Si51 1.50", "H81": "O80 0.98", "O85": "H87 0.97, H86 0.97", "H86": "O85 0.97", "H87": "O85 0.97"}, "hirshfeld_charges_e": {"H75": -0.07, "H81": 0.11, "O85": -0.23, "H86": 0.14, "H87": 0.13}, "gap_eV": {"r²SCAN+rVV10": 1.72, "HSE06-D3(BJ)": 2.11}, "dipole_e_Å": 0.06}, {"state": "the path's start", "is": "a minimum", "energy_eV": -0.28, "lengths_Å": {"Si55–O85": 3.64, "Si48–H86": 4.57, "O85–H86": 0.96, "Si55–Si48": 2.37}}, {"state": "the saddle", "is": "a saddle", "energy_eV": 0.78, "lengths_Å": {"Si55–O85": 1.81, "Si48–H86": 2.34, "O85–H86": 0.98, "Si55–Si48": 3.14}, "angles_deg": {"H86–O85–Si55": 112, "Si48–Si55–O85": 70, "O85–H86–Si48": 127, "Si55–Si48–H86": 49}, "stiff_vibrations_per_cm": [1455, 2059, 3178, 3367, 3735, 3783], "bonded_neighbours_Å": {"Si48": "Si35 2.35, Si40 2.41, Ge56 2.42", "Si55": "O82 1.62, O80 1.66, O85 1.81, Si47 2.34", "O85": "H86 0.98, H87 0.99, Si55 1.81", "H86": "O85 0.98"}, "hirshfeld_charges_e": {"Si48": -0.1, "Si55": 0.38, "O85": -0.12, "H86": 0.14}, "gap_eV": {"r²SCAN+rVV10": 1.4, "HSE06-D3(BJ)": 1.77}, "dipole_e_Å": -0.01}, {"state": "the path's end", "is": "a minimum", "energy_eV": -0.94, "lengths_Å": {"Si55–O85": 1.64, "Si48–H86": 1.49, "O85–H86": 2.39, "Si55–Si48": 3.83}, "stiff_vibrations_per_cm": [2098, 2156, 3694, 3722, 3804], "bonded_neighbours_Å": {"Si48": "H86 1.49, Si35 2.33, Si40 2.39, Ge56 2.39", "Si55": "O82 1.63, O85 1.64, O80 1.64, Si47 2.36", "O85": "H87 0.97, Si55 1.64", "H86": "Si48 1.49"}, "hirshfeld_charges_e": {"Si48": 0.07, "Si55": 0.41, "O85": -0.28, "H86": -0.08}, "gap_eV": {"r²SCAN+rVV10": 1.8, "HSE06-D3(BJ)": 2.2}, "dipole_e_Å": -0.05}]}, "structures": {"about": "Positions in Å of the reacting groups and the atoms that hold them, with the vacuum along +z. The minima and saddles are r²SCAN+rVV10's. The slab is periodic in its plane, so two bonded atoms may be printed a cell apart.", "the path's start": "Si35 2.71 -0.05 12.45; Si40 0.05 2.79 12.59; Si47 -1.34 -1.43 13.89; Si48 1.43 1.33 13.88; Si55 -0.06 0.04 15.20; Ge56 3.27 2.17 15.20; O80 -1.12 1.15 15.84; O82 0.60 -0.64 16.54; O85 0.44 3.24 16.86; H86 -0.08 3.89 17.36; H87 -0.20 2.55 16.63", "the saddle": "Si35 2.71 -0.03 12.45; Si40 0.11 2.72 12.58; Si47 -1.39 -1.42 13.98; Si48 1.32 1.14 13.93; Si55 -0.76 -0.20 15.87; Ge56 3.19 2.13 15.12; O80 -2.16 -0.19 16.76; O82 0.39 -0.77 16.86; O85 -0.74 1.60 16.13; H86 -0.23 2.07 15.43; H87 -1.60 2.04 16.32", "the path's end": "Si35 2.81 -0.03 12.35; Si40 0.03 2.75 12.57; Si47 -1.44 -1.42 14.05; Si48 1.51 1.30 13.76; Si55 -1.15 -0.23 16.06; Ge56 3.25 2.14 15.17; O80 -2.65 -0.18 16.73; O82 -0.19 -1.04 17.10; O85 -0.77 1.36 15.91; H86 0.76 0.23 14.46; H87 -1.30 1.94 16.48"}, "run_times": ["relaxations with the learned potential PET-MAD and D3(BJ), 2 runs (81 to 84 atoms): 44 to 350 s each on 8 vCPUs (AMD EPYC).", "search for the lowest product with the learned potential PET-MAD and D3(BJ), 2 runs (84 to 87 atoms): 217 to 336 s each on 16 vCPUs (AMD EPYC).", "search for the step's paths with the learned potential PET-MAD and D3(BJ) (87 atoms): 3,165 s on 16 vCPUs (AMD EPYC).", "starts for a second search with the learned potential PET-MAD and D3(BJ) (87 atoms): 172 s on 8 vCPUs (Intel Xeon).", "searches for saddles and their ends with a learned potential, and not DFT (87 atoms): 142 s on one shared H100.", "single points on a second search's paths with the learned potential PET-MAD and D3(BJ) (87 atoms): 125 s on 4 vCPUs (AMD EPYC).", "first guesses at the step's saddles with the learned potential PET-MAD and D3(BJ) (87 atoms): 297 s on 16 vCPUs (AMD EPYC).", "relaxations with a learned potential, and not DFT (87 atoms): 47 s on one shared H100.", "checks of the proposed structures with the learned potential PET-MAD and D3(BJ) (87 atoms): 17 s on 8 vCPUs (Intel Xeon).", "single points of a molecule or a capped cluster in HSE06-D3(BJ), ωB97M-V, r²SCAN+rVV10, in a triple-zeta basis, in PySCF, 5 runs (3 to 25 atoms): 12 to 322 s each on 8 vCPUs (AMD EPYC, Intel Xeon).", "CCSD(T) of a molecule or a capped cluster in a triple-zeta basis, with MP2 in a quadruple-zeta one, in PySCF, 4 runs (22 to 25 atoms): 1,171 to 2,586 s each on 16 vCPUs (AMD EPYC, Intel Xeon).", "CCSD(T) of a molecule or a capped cluster in a triple-zeta basis, with MP2 in a quadruple-zeta one, in PySCF (3 atoms): 6 s on 8 vCPUs (AMD EPYC)."]}